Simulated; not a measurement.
{"fragment": "CH2", "formula": "CH2", "covered_by": "(MeCp)*, 3 in the cell, or 1.9 a nm²", "abbreviations": {"MeCp": "methylcyclopentadienyl, C6H7"}, "face": "Ir(111)", "about": "Part of a network of reactions for the thermal atomic layer deposition of Ir on itself. The slab was cut from the crystal at rev-vdW-DF2's lattice (a = 3.859 Å), and is 11.1 Å thick, with its lowest 67% of atoms held. In rev-vdW-DF2's tests of this slab with Cl, CO and an adatom, a finer k-mesh than the energies' moved an energy of adsorption by up to 0.02 eV (1.0%), a wider cell (where the site was the same) by 0.05 eV (2.3%), and more held layers by 0.06 eV (2.9%), where the percentages are of those energies' mean size.", "method": "Plane-wave PAW DFT in our DFT code. rev-vdW-DF2 made the structures and vibrations, from starts that learned potentials proposed, and r²SCAN+rVV10, optB88-vdW and RPBE are single points on those structures. optB88-vdW is close kin to rev-vdW-DF2, so their agreement shows little. RPBE has no dispersion, so it binds large fragments too weakly, to the slab and to each other. A star marks what is adsorbed. Energies are electronic, with no zero-point energy unless they say so. PET-MAD ran with D3 dispersion. The slab is Ir150, with its lowest 100 atoms held, in a cell of 1.61 nm² by 27.5 Å, with a dipole correction. Its k-mesh is 2×2 shifted for structures and 3×3 shifted for energies, which are extrapolated from a Gaussian smearing of 0.2 eV. Each energy had a search for lower electronic states. rev-vdW-DF2's also tested for a magnet, and the other methods have spin only where it found one. In a bond or a structure the slab's atoms are marked (s) and the layer's (l), and z is from the slab's highest atom under the layer alone. Atoms count as bonded within 1.22 times the sum of their covalent radii plus 0.1 Å, and hollows of different stacking aren't told apart. Wavenumbers are with the slab held still, so by the reduced mass the stretch of a bond to one of its atoms is too low, by up to about half where that atom is much the lighter. The layer is held still too, so the stretch of a heavy atom's bond to one of its light atoms can be several times too low. The layer's copies are spectators, and whatever the equation names is added to them. Every structure has that same count, which stay whole on the slab but are arranged anew, and its energy is taken against the layer alone, as its own search arranged it, which needn't be the lowest way. What is added can squeeze the spectators into the rest of a small cell, which can cost more than on a wide face at this coverage. Only a metal atom that is added, bare or in a complex, may bond to spectators, and not if one of its ligands is their like. Any other bond to one counts as another species, and so as another step. Whether such a layer would form, or last at a process's temperature, isn't tested here.", "the_layer_alone_in_rev-vdW-DF2": {"copies_by_their_bonds": {"C to 1 Ir (×5)": 3}}, "known_errors": ["Against 9 binding energies of H, O and small molecules on Ru, Rh and Ir, derived from measurements, the mean absolute error was 0.33 eV (29% of the mean size) in rev-vdW-DF2, 0.49 (43%) in r²SCAN+rVV10, 0.33 (29%) in optB88-vdW and 0.29 (25%) in RPBE. In rev-vdW-DF2, all of them were too strong. RPBE's error is mostly that of NH₃ and two alkanes, which it binds too weakly or not at all. In rev-vdW-DF2, 7 differences between them of over 0.2 eV (0.61 on average) were 25% off, and 100% had the right sign. So rev-vdW-DF2 missed our pass mark (0.2 eV and 25%, with differences under 50% off and 85% right in sign). Trends between faces are barely tested. No measured case had a halogen, a precursor or a large ligand, or was on Mo or a compound.", "That check is of clean faces. Among spectators only two values were checked, water's binding among O on Ru and CO's barrier to burning among O on Rh (with 0.44 of a layer, against the measured 0.5), and the mean absolute error was 0.18 eV (20% of the mean size) in rev-vdW-DF2, 0.33 (37%) in r²SCAN+rVV10, 0.18 (21%) in optB88-vdW and 0.27 (30%) in RPBE. These are too few for a pass.", "A lower arrangement may exist. A fragment that is no step's reactant has seldom had such a start.", "Of 161 random states and tops on covered faces, a search twice as long from another seed found one lower by over 0.1 eV for 29 (18%), by 1.12 eV at most, and only a higher one for 25. It found one for 1 of the 2 that had none.", "In 14 random cases with no spin in the narrower cells, VASP's r²SCAN+rVV10 gave the saddles' heights over their two ends within 0.008 eV of this program's on average (1.0% of their mean size), and 0.04 eV at worst."], "search": "The learned potential PET-MAD relaxed 73 starts, and then 32 changes to the lowest. Some were set aside, as a spectator broke up (11 starts); it bonded to a spectator (8 starts); it broke up (4 starts). Another learned potential relaxed the lowest again. DFT relaxed 4 of the proposed structures.", "reaction": "CH4(g) → CH2* + H2(g)", "its_energy_eV": {"covered": {"rev-vdW-DF2": 0.76, "r²SCAN+rVV10": 0.76, "optB88-vdW": 0.77, "RPBE": 1.3, "range": "0.54 eV, 60% of their mean size (0.01 eV without RPBE)", "signs": "agree"}, "clean": {"rev-vdW-DF2": 0.65, "r²SCAN+rVV10": 0.64, "optB88-vdW": 0.69, "RPBE": 1.12}}, "rise_from_the_clean_face_eV": {"rev-vdW-DF2": 0.11, "r²SCAN+rVV10": 0.12, "optB88-vdW": 0.08, "RPBE": 0.19, "range": "0.11 eV, 88% of their mean size (0.04 eV without RPBE)", "signs": "agree"}, "in_rev-vdW-DF2": {"bonded": "C to 2 Ir", "bonded_on_the_clean_face": "C to 2 Ir", "bonds_to_the_slab_Å": {"C1–Ir(s)": [2.08, 2.08]}, "own_bonds_Å": {"C1–H2": 1.1, "C1–H3": 1.1}, "bader_charge_e": -0.27, "bader_charges_e": {"C1": -0.29, "H2": 0.01, "H3": 0.01}, "work_function_eV": {"the_layer_alone": 4.01, "with_it": 3.94}, "wavenumbers_cm-1": "151 363 571 646 698 836 1337 2883 2951", "to_the_nearest_spectators_Å": ["H3–H(l) 2.60", "C1–H(l) 2.92", "H2–H(l) 3.30"], "structure_Å": "C1 0.00 0.00 1.49; H2 0.00 0.90 2.13; H3 0.00 -0.91 2.11; Ir(s) -1.36 0.04 -0.08; Ir(s) 1.35 0.05 -0.08; H(l) 0.53 -3.45 2.38; H(l) -2.59 0.18 2.83; H(l) 2.03 3.48 2.39"}, "notes": ["Some of the clean face's values are from a cell of another width."], "doubts": ["Some of these results are doubtful; see the notes after them."], "notes_on_the_results": {"doubts": ["In rev-vdW-DF2 1 of 4 starts of CH2* didn't stay as they were. The lowest of those became CH* + H*, 0.50 eV below the given state, which may be short-lived.", "In rev-vdW-DF2 1 of 2 starts of CH2* on the clean face didn't stay as they were. The lowest of those became CH* + H*, 0.62 eV below the given state, which may be short-lived."]}, "run_times": ["a search for a fragment's layers with the learned potential PET-MAD (241 atoms): 2,875 s on 16 vCPUs (AMD EPYC).", "anneals by molecular dynamics, and relaxations with a learned potential, and not DFT (189 atoms): 151 s on one shared H100.", "relaxations with a learned potential, and not DFT, 2 runs (189 to 192 atoms): 2 s each on one shared H100.", "rev-vdW-DF2 relaxation of a slab in our DFT code, 9 runs (189 to 192 atoms): 233 to 922 s each on 16 vCPUs (AMD EPYC, Intel Xeon).", "a run of our DFT code that needed more memory, 3 runs (189 to 192 atoms): 253 to 425 s each on 16 vCPUs (AMD EPYC).", "rev-vdW-DF2 single point on a slab in our DFT code, with a search for lower electronic states, 3 runs (189 to 192 atoms): 780 to 916 s each on 32 vCPUs (AMD EPYC).", "a search for a fragment's poses with the learned potential PET-MAD (153 atoms): 314 s on 16 vCPUs (Intel Xeon).", "a search for a fragment's poses among spectators with the learned potential PET-MAD (192 atoms): 832 s on 16 vCPUs (Intel Xeon).", "r²SCAN+rVV10 single point on a slab in our DFT code, with a search for lower electronic states, 2 runs (189 to 192 atoms): 792 to 1,109 s each on 16 vCPUs (AMD EPYC, Intel Xeon).", "optB88-vdW single point on a slab in our DFT code, with a search for lower electronic states, 2 runs (189 to 192 atoms): 238 to 342 s each on 16 vCPUs (AMD EPYC, Intel Xeon).", "RPBE single point on a slab in our DFT code, with a search for lower electronic states, 2 runs (189 to 192 atoms): 256 to 410 s each on 16 vCPUs (AMD EPYC, Intel Xeon).", "rev-vdW-DF2 single point on a slab in our DFT code, with a search for lower electronic states (189 atoms): 169 s on 16 vCPUs (AMD EPYC).", "rev-vdW-DF2 force constants of an adsorbate by finite differences in our DFT code (192 atoms): 1,112 s on 16 vCPUs (Intel Xeon)."]}